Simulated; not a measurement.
{"formula": "NiPt2", "space_group": "C2/m", "property": "magnetic ground state among collinear orders", "method": {"name": "r²SCAN", "program": "dft", "known_error": "On metals of V to Ni other than oxides and halides in our tests, it told rightly whether a magnet has a net moment or is an antiferromagnet in 82 of 96, made strong magnets' net moments 14% too large on average, and gave moments to 13 of 22 that have no magnetic order. Its competing phases and elements may have used any of our builds. Put on one zero, their energies agreed within 0.13 meV per atom in nine of ten, but about one magnetic run in fifty ended in another state."}, "notes": ["The moments are spins alone, and a site's is that within a sphere whose radius is about 0.4 of its atom's shortest bond.", "A label such as Pt1 counts that element's sites, in the structure's order.", "The values with spin–orbit coupling rest on a further run, with no atom moved and the spins started along c. All the others leave it out.", "Plain r²SCAN's moments in the antiferromagnetic metals that we tested were about right where the measured ones are large, but 1 to 2 μB too high where those are about 2 μB or less. Plain r²SCAN also gives moments, small or large, to many metals that have no magnetic order."], "caution": "Some of these results are doubtful; see the notes after them.", "structure": {"cell": {"a": 9.029, "b": 2.742, "c": 7.485, "beta": 114.91}, "sites": [["Ni", "4i", 0.1736, 0, 0.0906], ["Pt", "4i", 0.169, 0, 0.5914], ["Pt", "4i", 0.4901, 0, 0.221]], "relaxed_in": "r²SCAN", "starting_structure": "a calculated one from the Alexandria database"}, "values": {"magnetic_order": "antiferromagnetic", "kind_of_order_is_decided_in_this_method": false, "net_moment_μB_per_formula_unit": 0.0, "site_moments_μB": {"Ni": [1.09, -1.09], "Pt1": [0.16, -0.16], "Pt2": [0.27, -0.27]}, "with_spin_orbit": {"sizes_of_spin_moments_μB": {"Ni": 1.06, "Pt": {"from": 0.15, "to": 0.25}}}, "without_it_on_the_same_k_points": {"sizes_of_spin_moments_μB": {"Ni": 1.09, "Pt": 0.22}}, "list_of_orders": [{"order": "the ground state's order (spins opposed in none of the Ni–Ni pairs at 2.64 Å, none at 2.88 Å, all at 5.87 Å, all at 6.48 Å and none at 6.53 Å)", "energy_meV_per_magnetic_atom": -1.6}, {"order": "parallel spins", "energy_meV_per_magnetic_atom": 0}, {"order": "spins opposed in none of the Ni–Ni pairs at 2.64 Å, all at 2.88 Å, none at 5.87 Å, all at 6.48 Å and all at 6.53 Å", "energy_meV_per_magnetic_atom": 21}, {"order": "spins opposed in all of the Ni–Ni pairs at 2.64 Å, none at 2.88 Å, all at 5.87 Å, none at 6.48 Å and none at 6.53 Å", "energy_meV_per_magnetic_atom": 32}]}, "ground_state": {"method": "r²SCAN", "program": "dft", "energy_above_hull_meV_per_atom": 30}, "notes_on_the_results": {"notes": ["By their coarse meshes of k-points, the list's energies can be several meV off.", "The crystal lies 30 meV per atom above another structure of this formula, one from Alexandria in space group I4/mmm.", "The magnetic order is undecided, since the lowest states are too close to rank with confidence. One of them has a net moment of 1.7 μB per formula unit, and the values are for another. Spins are parallel out to 5.48 Å, and opposed in all of the Ni–Ni pairs at 5.85 Å and in none at 6.11 Å. The spins form (001) layers 1.2 to 5.6 Å apart, two up and two down.", "This is the lowest state found from 14 collinear starts. The list's distances and energies, per Ni, are from rougher runs with fewer k-points, on the structure relaxed from parallel spins. With the two compared states relaxed and with the full k-points, this state lies 2.8 meV per Ni below parallel spins. The list leaves out further states, from +39 up."]}}